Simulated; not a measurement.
{"formula": "InV4Te8", "space_group": "F-43m", "property": "magnetic ground state among collinear orders", "method": {"name": "r²SCAN+rVV10", "program": "dft", "known_error": "On metals of V to Ni other than oxides and halides in our tests, it told rightly whether a magnet has a net moment or is an antiferromagnet in 82 of 96, made strong magnets' net moments 14% too large on average, and gave moments to 13 of 22 that have no magnetic order. Its competing phases and elements may have used any of our builds. Put on one zero, their energies agreed within 0.13 meV per atom in nine of ten, but about one magnetic run in fifty ended in another state."}, "notes": ["The moments are spins alone, and a site's is that within a sphere whose radius is about 0.4 of its atom's shortest bond.", "A label such as Te1 counts that element's sites, in the structure's order.", "The values with spin–orbit coupling rest on a further run, with no atom moved and the spins started along c. All the others leave it out.", "The polarisation is averaged over about 0.1 eV.", "In our tests, without rVV10, r²SCAN made most magnetic metals' net moments too large, a few by over half. A weak moment can be several times too large, and even a large one may not be real."], "caution": "Some of these results are doubtful; see the notes after them.", "structure": {"cell": {"a": 11.246}, "sites": [["In", "4a", 0, 0, 0], ["V", "16e", 0.3916, 0.3916, 0.3916], ["Te", "16e", 0.1408, 0.1408, 0.1408], ["Te", "16e", 0.6284, 0.6284, 0.6284]], "relaxed_in": "r²SCAN+rVV10", "starting_structure": "a calculated one from the Alexandria database"}, "values": {"magnetic_order": "ferromagnetic", "kind_of_order_is_decided_in_this_method": true, "net_moment_μB_per_formula_unit": 7.0, "magnetisation_T": 0.23, "site_moments_μB": {"V": [1.94, 1.83], "Te1": -0.12, "Te2": [-0.16, -0.2]}, "spin_polarisation_at_fermi_level_percent": 86, "whole_band_gap_of_the_insulating_spin_eV": 0.24, "with_spin_orbit": {"sizes_of_spin_moments_μB": {"V": {"from": 1.84, "to": 1.95}, "Te": 0.14}, "net_spin_moment_μB_per_formula_unit": 7.09}, "without_it_on_the_same_k_points": {"sizes_of_spin_moments_μB": {"V": {"from": 1.83, "to": 1.94}, "Te": 0.15}, "net_spin_moment_μB_per_formula_unit": 6.99}, "list_of_orders_from_another_structure_or_filling": [{"order": "parallel spins", "energy_meV_per_magnetic_atom": 0}, {"order": "spins opposed in none of the V–V pairs at 3.38 Å, none at 4.47 Å and all at 4.54 Å", "energy_meV_per_magnetic_atom": 10.0}, {"order": "spins opposed in none of the V–V pairs at 3.38 Å, 2/3 at 4.47 Å and 1/3 at 4.54 Å", "energy_meV_per_magnetic_atom": 13.9}, {"order": "spins opposed in 1/3 of the V–V pairs at 3.38 Å, 2/3 at 4.47 Å and 1/3 at 4.54 Å", "energy_meV_per_magnetic_atom": 112}, {"order": "spins opposed in all of the V–V pairs at 3.38 Å, none at 4.47 Å and none at 4.54 Å", "energy_meV_per_magnetic_atom": 125}]}, "ground_state": {"method": "r²SCAN+rVV10", "program": "dft", "energy_above_hull_meV_per_atom": 30}, "notes_on_the_results": {"notes": ["By their coarse meshes of k-points, the list's energies can be several meV off.", "The runs in the list of orders had another structure, spin state or filling of the orbitals than the ground state, so their energies don't measure the coupling of its spins.", "This is the lowest state found from 22 collinear starts. The list's distances and energies, per V, are from rougher runs with fewer k-points, on one structure close to the final one. With the two compared states relaxed and with the full k-points, the best other state lies 9.4 meV per V higher. The list leaves out further states, from +152 up.", "Parallel spins gain 22 meV per V on leaving the crystal's symmetry, under which the electrons share a degenerate level's orbitals equally. That comes from filling some of those orbitals rather than others, together with the distortion, and mostly from the filling if the atoms hardly move.", "A distortion to a lower symmetry strains the crystal by up to 0.8% and shifts atoms by up to 0.06 Å, which is averaged out in the structure that is given. Before that averaging, 3/4 of V has 6 Te at 2.68 to 2.88 Å and 1/4 has 6 Te (3 at 2.68 and 3 at 2.88 Å).", "It only just counts as a half-metal, with its gap in the majority spin. The polarisation's average reaches an edge of that gap, so the polarisation isn't a half-metal's 100% in the other spin, and the crystal may only be near one.", "The ground state's bands, in r²SCAN+rVV10, touch or overlap only slightly, and that functional can close a real gap.", "Spin–orbit coupling takes the ground state's density of states at the Fermi level from 0.07 to 0.17 per eV per atom."]}}